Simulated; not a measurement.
{"formula": "KNaGdNbO5", "space_group": "P4/nmm", "property": "shifts of the vibrations at Γ with pressure", "method": {"name": "harmonic modes at Γ, from force constants by displacements in r²SCAN, in cells with 2% less and more volume, with the shape and atoms relaxed, in the same magnetic order", "program": "The DFT code, with our own scripts for the modes and their slopes", "known_error": "We haven't tested a magnet's slopes against measurement, but in 14 insulators without moments, half of 62 measured slopes, all under 10 cm⁻¹ per GPa, were met within 0.4."}, "notes": ["A Grüneisen parameter is −d ln ν/d ln V, and a slope is that times the frequency over the bulk modulus, both at zero pressure and 0 K.", "In our tests, two codes' Grüneisen parameters differed by up to 0.15 for lines above 170 cm⁻¹, and mostly by up to 0.4 for those from 90 to 150, and none under 90 was compared. For a line near 90 cm⁻¹ that pressure softens fast, they were −5.9 and −4.4.", "Polar modes are taken at their transverse frequencies.", "The remaining notes are on the crystal's structure and ground state.", "In a wide-gap oxide of Ti, V, Nb, Ta, Mo or W, the gap in r²SCAN is typically 0 to 15% below the measured edge of absorption, by our tests.", "r²SCAN can choose the wrong magnetic order, or give one to a crystal that really has none."], "caution": "Some of these results are doubtful; see the notes after them.", "values": {"highest_mode_slope_cm-1_per_GPa": 8.5, "highest_mode_gruneisen_parameter": 0.89, "least_gruneisen_parameter_of_modes_from_50_cm-1": 0.06, "modes": [{"frequency_cm-1": 67, "symmetry": "B1g", "allowed_in": "Raman", "gruneisen_parameter": 3.2, "slope_cm-1_per_GPa": 2.6, "kinetic_energy_and_motion": "K 88%"}, {"frequency_cm-1": 78, "symmetry": "A2u", "allowed_in": "infrared", "gruneisen_parameter": 3.6, "slope_cm-1_per_GPa": 3.4, "kinetic_energy_and_motion": "K 87%"}, {"frequency_cm-1": 91, "symmetry": "Eg", "allowed_in": "Raman", "gruneisen_parameter": 0.9, "slope_cm-1_per_GPa": 1.0, "kinetic_energy_and_motion": "Gd 39%, Nb 37%"}, {"frequency_cm-1": 103, "symmetry": "Eu", "allowed_in": "infrared", "gruneisen_parameter": 1.6, "slope_cm-1_per_GPa": 2.0, "kinetic_energy_and_motion": "K 67%, Gd 25%"}, {"frequency_cm-1": 107, "symmetry": "B1g", "allowed_in": "Raman", "gruneisen_parameter": 2.1, "slope_cm-1_per_GPa": 2.7, "kinetic_energy_and_motion": "Gd 88%"}, {"frequency_cm-1": 109, "symmetry": "A2g", "allowed_in": "neither Raman nor infrared", "gruneisen_parameter": 6.2, "slope_cm-1_per_GPa": 8.0, "kinetic_energy_and_motion": "O 100%; turns NbO₅ groups"}, {"frequency_cm-1": 130, "symmetry": "Eg", "allowed_in": "Raman", "gruneisen_parameter": 2.0, "slope_cm-1_per_GPa": 3.1, "kinetic_energy_and_motion": "K 77%, Gd 15%"}, {"frequency_cm-1": 138, "symmetry": "Eg", "allowed_in": "Raman", "gruneisen_parameter": 1.5, "slope_cm-1_per_GPa": 2.4, "kinetic_energy_and_motion": "Gd 38%, O 25%, Na 18%"}, {"frequency_cm-1": 153, "symmetry": "Eu", "allowed_in": "infrared", "gruneisen_parameter": 2.4, "slope_cm-1_per_GPa": 4.3, "kinetic_energy_and_motion": "O 33%, Gd 24%, K 22%"}, {"frequency_cm-1": 156, "symmetry": "B1u", "allowed_in": "neither Raman nor infrared", "gruneisen_parameter": 2.4, "slope_cm-1_per_GPa": 4.5, "kinetic_energy_and_motion": "O 100%; bends NbO₅ groups"}, {"frequency_cm-1": 168, "symmetry": "Eu", "allowed_in": "infrared", "gruneisen_parameter": 0.9, "slope_cm-1_per_GPa": 1.9, "kinetic_energy_and_motion": "O 73%; turns NbO₅ groups"}, {"frequency_cm-1": 189, "symmetry": "A1g", "allowed_in": "Raman", "gruneisen_parameter": 0.06, "slope_cm-1_per_GPa": 0.1, "kinetic_energy_and_motion": "Nb 63%, Na 20%, O 16%; shifts NbO₅ groups"}, {"frequency_cm-1": 199, "symmetry": "A2u", "allowed_in": "infrared", "gruneisen_parameter": 0.76, "slope_cm-1_per_GPa": 1.8, "kinetic_energy_and_motion": "Gd 54%, Nb 28%"}, {"frequency_cm-1": 203, "symmetry": "Eg", "allowed_in": "Raman", "gruneisen_parameter": 0.96, "slope_cm-1_per_GPa": 2.3, "kinetic_energy_and_motion": "O 77%; turns NbO₅ groups"}, {"frequency_cm-1": 213, "symmetry": "A1u", "allowed_in": "neither Raman nor infrared", "gruneisen_parameter": 2.2, "slope_cm-1_per_GPa": 5.6, "kinetic_energy_and_motion": "O 100%; turns NbO₅ groups"}, {"frequency_cm-1": 240, "symmetry": "A1g", "allowed_in": "Raman", "gruneisen_parameter": 3.62, "slope_cm-1_per_GPa": 10.3, "kinetic_energy_and_motion": "Na 76%"}, {"frequency_cm-1": 245, "symmetry": "A2u", "allowed_in": "infrared", "gruneisen_parameter": 3.55, "slope_cm-1_per_GPa": 10.3, "kinetic_energy_and_motion": "Na 87%"}, {"frequency_cm-1": 263, "symmetry": "Eu", "allowed_in": "infrared", "gruneisen_parameter": 2.0, "slope_cm-1_per_GPa": 6.2, "kinetic_energy_and_motion": "Na 61%, O 33%"}, {"frequency_cm-1": 280, "symmetry": "Eg", "allowed_in": "Raman", "gruneisen_parameter": 1.95, "slope_cm-1_per_GPa": 6.5, "kinetic_energy_and_motion": "Na 62%, O 31%"}, {"frequency_cm-1": 281, "symmetry": "Eu", "allowed_in": "infrared", "gruneisen_parameter": 1.01, "slope_cm-1_per_GPa": 3.4, "kinetic_energy_and_motion": "O 79%, Na 19%; bends NbO₅ groups"}, {"frequency_cm-1": 287, "symmetry": "B2g", "allowed_in": "Raman", "gruneisen_parameter": 1.6, "slope_cm-1_per_GPa": 5.4, "kinetic_energy_and_motion": "O 100%; bends NbO₅ groups"}, {"frequency_cm-1": 352, "symmetry": "Eu", "allowed_in": "infrared", "gruneisen_parameter": 0.46, "slope_cm-1_per_GPa": 1.9, "kinetic_energy_and_motion": "O 66%, Nb 34%; bends NbO₅ groups"}, {"frequency_cm-1": 362, "symmetry": "Eg", "allowed_in": "Raman", "gruneisen_parameter": 0.67, "slope_cm-1_per_GPa": 2.9, "kinetic_energy_and_motion": "O 96%; bends NbO₅ groups"}, {"frequency_cm-1": 384, "symmetry": "Eg", "allowed_in": "Raman", "gruneisen_parameter": 0.63, "slope_cm-1_per_GPa": 2.9, "kinetic_energy_and_motion": "O 70%, Nb 24%; bends NbO₅ groups"}, {"frequency_cm-1": 401, "symmetry": "A2u", "allowed_in": "infrared", "gruneisen_parameter": 0.35, "slope_cm-1_per_GPa": 1.7, "kinetic_energy_and_motion": "O 75%, Nb 19%; bends NbO₅ groups"}, {"frequency_cm-1": 445, "symmetry": "A1g", "allowed_in": "Raman", "gruneisen_parameter": 0.87, "slope_cm-1_per_GPa": 4.6, "kinetic_energy_and_motion": "O 94%; bends NbO₅ groups"}, {"frequency_cm-1": 477, "symmetry": "B1g", "allowed_in": "Raman", "gruneisen_parameter": 0.55, "slope_cm-1_per_GPa": 3.1, "kinetic_energy_and_motion": "O 100%; bends NbO₅ groups"}, {"frequency_cm-1": 506, "symmetry": "B1u", "allowed_in": "neither Raman nor infrared", "gruneisen_parameter": 1.09, "slope_cm-1_per_GPa": 6.6, "kinetic_energy_and_motion": "O 100%; stretches Nb–O antisymmetrically"}, {"frequency_cm-1": 540, "symmetry": "B2g", "allowed_in": "Raman", "gruneisen_parameter": 0.87, "slope_cm-1_per_GPa": 5.6, "kinetic_energy_and_motion": "O 100%; stretches Nb–O antisymmetrically"}, {"frequency_cm-1": 550, "symmetry": "B2u", "allowed_in": "neither Raman nor infrared", "gruneisen_parameter": 0.58, "slope_cm-1_per_GPa": 3.8, "kinetic_energy_and_motion": "O 100%; bends NbO₅ groups"}, {"frequency_cm-1": 595, "symmetry": "Eu", "allowed_in": "infrared", "gruneisen_parameter": 0.9, "slope_cm-1_per_GPa": 6.3, "kinetic_energy_and_motion": "O 88%; stretches Nb–O antisymmetrically"}, {"frequency_cm-1": 608, "symmetry": "Eg", "allowed_in": "Raman", "gruneisen_parameter": 0.81, "slope_cm-1_per_GPa": 5.9, "kinetic_energy_and_motion": "O 85%; stretches Nb–O antisymmetrically"}, {"frequency_cm-1": 724, "symmetry": "A2u", "allowed_in": "infrared", "gruneisen_parameter": 0.79, "slope_cm-1_per_GPa": 6.8, "kinetic_energy_and_motion": "O 87%; stretches Nb–O"}, {"frequency_cm-1": 748, "symmetry": "A1g", "allowed_in": "Raman", "gruneisen_parameter": 0.58, "slope_cm-1_per_GPa": 5.2, "kinetic_energy_and_motion": "O 89%; stretches Nb–O"}, {"frequency_cm-1": 802, "symmetry": "A1g", "allowed_in": "Raman", "gruneisen_parameter": 0.89, "slope_cm-1_per_GPa": 8.5, "kinetic_energy_and_motion": "O 91%; stretches Nb–O"}, {"frequency_cm-1": 803, "symmetry": "A2u", "allowed_in": "infrared", "gruneisen_parameter": 0.89, "slope_cm-1_per_GPa": 8.5, "kinetic_energy_and_motion": "O 94%; stretches Nb–O"}], "bulk_modulus_GPa": 84, "percent_change_of_axes_for_1_percent_of_volume": {"a": 0.25, "c": 0.51}}, "structure": {"origin_choice": 2, "cell": {"a": 5.659, "c": 8.219}, "sites": [["K", "2a", 0.75, 0.25, 0], ["Na", "2c", 0.25, 0.25, 0.2415], ["Gd", "2b", 0.75, 0.25, 0.5], ["Nb", "2c", 0.25, 0.25, 0.74], ["O", "2c", 0.25, 0.25, 0.9643], ["O", "8j", 0.0179, 0.0179, 0.6675]], "relaxed_in": "r²SCAN", "starting_structure": "a calculated one from the Materials Project"}, "ground_state": {"method": "r²SCAN", "program": "dft", "energy_above_hull_meV_per_atom": 0, "magnetic_order": "ferromagnetic", "kind_of_order_is_decided_in_this_method": false}, "notes_on_the_results": {"notes": ["In its harmonic spectrum, by frozen waves, a mode at Γ or on the zone's boundary is too soft, beside the calculation's noise, to be sure of its frequency or that it's real.", "The remaining notes are on the crystal's structure and ground state.", "The magnetic order is undecided, since the lowest states are too close to rank with confidence.", "The gap depends on the order: in r²SCAN and on the same k-points, another state, with opposed spins and no net moment, has a gap that is 0.31 eV wider."]}, "run_times": {"this_property": ["r²SCAN relaxation in a fixed cell, 5 runs (18 atoms, 150 k-points, spin-polarised): from 18 s (3 steps) to 33 s (6 steps) on 16 vCPUs (AMD EPYC), summing to 2.2 min.", "r²SCAN finite-difference Γ-point phonons with their ground state, 3 runs (18 atoms, 36 k-points, spin-polarised): 2.1 to 2.5 min each on 16 vCPUs (Intel Xeon), summing to 7.0 min.", "Together these used 2.4 vCPU-hours."]}}